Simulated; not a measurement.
{"series": "Guests making the same hops into vacancies of amorphous Ta₂N, in which only the guest changes", "guest": "Ir", "host": "amorphous Ta₂N", "what": "One Ir atom on a site of Ta, hopping into a vacancy of that site's element beside it. A real glass needn't diffuse by vacancies, which can close up, above all when it's warm.", "method": "Plane-wave PAW DFT in our DFT code, in neutral cells at the host's own lattice, with a Gaussian smearing of 0.1 eV and no vibrational terms. r²SCAN relaxed the atoms to about 0.025 eV/Å, and ran climbing-image elastic bands to 0.06, at the one k-point (¼, ¼, ¼) and without the program's default test that a top has only one unstable direction. Its energies are single points with a search for lower electronic states, on a shifted 2×2×2 mesh, with a smooth cutoff centred on 570 eV, and are extrapolated to no smearing. PBEsol and RPBE have the same structures, scaled to the host's volume in that functional, with no relaxation or search of their own, so a very low barrier can come out negative. They start from r²SCAN's state, or for a foreign guest from V to Ni afresh, with a moment on it.", "search": "The learned potential PET-MAD-S 1.6 tried 24 random vacancies, each with up to three of its nearest like atoms. 23 stayed open at both ends of a hop with a barrier, and each took its easiest such hop. r²SCAN ran 12 of them for the host's own atom, and these are among those that it confirmed. So they aren't a fair sample of all its sites, and probably favour that atom over a guest. A guest starts from that atom's band. The potential also relaxed three bowed paths for it, and r²SCAN ran the lowest that went another way, if that was about as low. Other neighbours' hops, and the vacancy's way back round the guest, weren't tried.", "definitions": "The substitution energy is that of exchanging a host atom for the guest, with both elements as reservoirs. It and the binding count from any lower state to which the host relaxed once its atom was put back (host_settled_by_eV). A vacancy's formation energy is against its own element too. The binding is positive where the guest makes the vacancy cheaper to form. The barrier is the path's top over its start. The activation over the host's own atom is the guest's barrier, less that atom's on the same hop and less the binding. An element's reference is its crystal, relaxed in each functional: face-centred cubic Ir; body-centred cubic Ta. A rate is (kT/h) exp(−barrier/kT), with that prefactor assumed, for a guest that is already at the start. It ignores the hop back, and so is no rate of diffusion. Neighbours lie within 0.45 Å of the sum of the two covalent radii. Charges and volumes are Bader's, and are null where the program warned of unstable basins at or beside the guest, and for Be, whose charges proved erratic. Moments are Hirshfeld's, and in a host that is otherwise no magnet a small one on the cell alone may be an artefact. atoms_near lists those within 3.6 Å of the guest, by their x, y and z from it in Å. band is at the one k-point, and gives each image's distance of the guest from its start in Å, and its energy in eV. Of the other bands, an unfinished one was usually stopped as too high, so its top is no saddle, and one to no well ends under 0.05 eV below its top. band's_warnings are the program's own codes. estimated_change_at_a_relaxed_volume_eV comes from the pressures and the bulk modulus, and isn't included in any value.", "lab_check": "This sort of host hasn't been checked. In metallic glasses, changes between guests in the main method's mean activation over the host's own atom missed those in measured activation energies of diffusion by 105% of their size.", "known_errors": "Sites differ, and one guest's barriers in one host scatter by a median 60% of their mean. A missed path leaves a barrier too high. Twice as many bowed paths from another seed moved 48 barriers by a mean of 0.000 eV (0.0% of their mean size). Going from the one k-point to the mesh moved 1309 barriers of voids and vacancies by a mean of 0.05 eV (5% of their mean size), and a 3×3×3 mesh then moved 16 voids' barriers by a mean of 0.02 eV (1% of their mean size). VASP's r²SCAN, on the same structures, differed from 23 barriers by a mean of 0.005 eV (0.5% of their mean size). The test of a top's order left 13 voids' barriers unchanged, 12 of them in metallic glasses. Three more, in trial cells of nitrides, gave no comparison, as the repeat found a lower start. No larger cell was tried.", "the_host": {"cells": "3 periodic cells with no surface, chosen from four or five for a low energy and no strong Bragg peak, though so small a cell can be partly ordered or demixed. Learned potentials quenched them from the melt (NEP89, under 1 GPa, at about 600 K/ps; PET-MAD-S 1.6 at about 3000 K/ps), with springs to keep hot anions from pairing. The learned PET-MAD-S 1.6 annealed each briefly and kept whichever of 460 or more local disturbances, swaps of unlike atoms among them, lowered it, and r²SCAN relaxed it to about zero stress. Such a glass can still settle further, and a deposited film can be more porous, less pure or crystalline.", "atoms_in_a_cell": {"N": 36, "Ta": 72}, "in_r²SCAN_without_spin": {"density_g_cm3": 14.87, "one_cell's_rough_bulk_modulus_GPa": 240, "states_at_the_Fermi_level_per_eV_and_atom": 0.42, "mean_Bader_charges_e": {"N": -1.76, "Ta": 0.88}}}, "over_the_hops": {"on_Ta_sites": {"substitution_energy_eV": {"count": 4, "mean": {"r²SCAN": 1.33, "PBEsol": 1.43, "RPBE": 1.27}, "r²SCAN's_range": [-0.26, 3.1], "r²SCAN's_standard_error": 0.79, "methods'_agreement_beyond_0.05_eV": {"on_each_member's_sign": {"agree": 4, "disagree": 0}, "on_each_pair's_order": {"agree": 6, "disagree": 0}}}, "activation_over_the_host's_own_atom_eV": {"count": 1, "mean": {"r²SCAN": -1.92, "PBEsol": -1.93, "RPBE": -1.84}, "methods'_agreement_beyond_0.05_eV": {"on_each_member's_sign": {"agree": 1, "disagree": 0}}}}}, "hops": [{"hop": 1, "cell": 1, "between_sites_of": "Ta", "no_binding": "Beside the vacancy the guest led to an arrangement that is lower for the host's own atom too, and that gain would count as binding.", "doubts": ["At the start, the guest lies over 1 Å from its place in the hop of the host's own atom."], "substitution_energy_eV": {"r²SCAN": 0.3, "PBEsol": 0.45, "RPBE": 0.31}, "barrier_of_the_host's_own_atom_eV": {"r²SCAN": 0.29, "PBEsol": 0.47, "RPBE": 0.35}, "vacancy's_formation_energy_with_no_guest_eV": {"r²SCAN": 2.66, "PBEsol": 2.77, "RPBE": 2.37}, "in_r²SCAN": {"with_no_vacancy": {"distance_from_the_site_Å": 0.6, "neighbours": {"N": {"count": 2, "shortest_Å": 2.02, "mean_Å": 2.06}, "Ta": {"count": 9, "shortest_Å": 2.66, "mean_Å": 2.93}}, "charge_e": -0.85, "volume_Å³": 20.3, "moment_μB": 0.0}, "at_the_start": {"neighbours": {"N": {"count": 2, "shortest_Å": 2.0, "mean_Å": 2.05}, "Ta": {"count": 8, "shortest_Å": 2.62, "mean_Å": 2.96}}, "charge_e": -0.61, "volume_Å³": 21.8, "moment_μB": 0.0, "atoms_near": "N 0.26 0.56 -1.91; N -0.40 -1.41 1.49; Ta 0.89 -2.46 0.20; Ta 1.07 -0.38 2.50; Ta 2.24 -0.58 -1.74; Ta -1.62 1.69 -1.77; Ta 2.54 1.40 0.48; Ta -2.02 -0.04 2.26; N 0.88 -2.24 -1.97; N -2.35 -0.27 -2.09; Ta -0.66 -1.12 -2.89; N -0.32 1.03 3.09; Ta -3.26 -0.72 -0.37; N 1.28 2.98 1.15"}, "at_the_top": {"neighbours": {"N": {"count": 3, "shortest_Å": 2.12, "mean_Å": 2.27}, "Ta": {"count": 8, "shortest_Å": 2.59, "mean_Å": 3.03}}, "charge_e": -0.43, "volume_Å³": 20.9, "moment_μB": 0.0}, "moving_most_across_the_top": "the guest", "at_the_end": {"neighbours": {"N": {"count": 2, "shortest_Å": 2.16, "mean_Å": 2.22}, "Ta": {"count": 9, "shortest_Å": 2.48, "mean_Å": 2.96}}, "charge_e": -1.21, "volume_Å³": 22.1, "moment_μB": 0.0}, "jump_Å": 3.66, "neighbours_left_behind": 9, "other_atoms_that_moved_over_1_Å": [], "band": [[0.0, 0.0], [0.1, 0.15], [0.5, 0.44], [0.7, 0.36], [1.3, 0.72], [1.6, 0.61], [2.0, 0.3], [2.5, -0.75], [2.9, -1.03], [3.6, -1.3], [3.7, -1.31]], "moved_with_spin": false, "rise_in_the_cell's_pressure_from_start_to_top_GPa": -0.77, "estimated_change_at_a_relaxed_volume_eV": {"barrier": -0.03}}}, {"hop": 2, "cell": 1, "between_sites_of": "Ta", "doubts": ["Some of these results are doubtful; see the notes after them."], "substitution_energy_eV": {"r²SCAN": 2.18, "PBEsol": 2.26, "RPBE": 2.05}, "barrier_of_the_host's_own_atom_eV": {"r²SCAN": 1.17, "PBEsol": 1.09, "RPBE": 1.15}, "vacancy's_formation_energy_with_no_guest_eV": {"PBEsol": 1.79, "RPBE": 1.34}, "in_r²SCAN": {"with_no_vacancy": {"distance_from_the_site_Å": 0.5, "neighbours": {"N": {"count": 3, "shortest_Å": 2.05, "mean_Å": 2.09}, "Ta": {"count": 10, "shortest_Å": 2.54, "mean_Å": 3.02}}, "charge_e": -0.2, "volume_Å³": 17.2, "moment_μB": 0.0}, "at_the_start": {"neighbours": {"N": {"count": 3, "shortest_Å": 2.01, "mean_Å": 2.12}, "Ta": {"count": 6, "shortest_Å": 2.61, "mean_Å": 2.77}}, "charge_e": -0.25, "volume_Å³": 19.0, "moment_μB": 0.0}, "at_the_top": {"neighbours": {"N": {"count": 3, "shortest_Å": 1.99, "mean_Å": 2.11}, "Ta": {"count": 8, "shortest_Å": 2.6, "mean_Å": 2.97}}, "charge_e": -0.2, "volume_Å³": 18.6, "moment_μB": 0.0, "atoms_near": "N 1.91 0.37 0.41; N -1.70 -1.19 -0.19; N -1.46 1.62 0.53; Ta -0.63 2.04 -1.49; Ta -1.38 -1.34 1.85; Ta 2.31 -1.52 -0.08; Ta -0.26 -2.67 -0.70; Ta -2.11 -0.27 -2.00; Ta 2.03 2.17 -0.41; N -0.72 0.20 3.00; N -0.54 -1.76 -2.67; Ta -0.38 3.31 1.05; Ta 2.63 0.73 2.24"}, "moving_most_across_the_top": "N, 3.6 Å from the guest", "at_the_end": {"neighbours": {"N": {"count": 2, "shortest_Å": 2.06, "mean_Å": 2.15}, "Ta": {"count": 9, "shortest_Å": 2.49, "mean_Å": 2.94}}, "charge_e": -0.78, "volume_Å³": 20.2, "moment_μB": 0.0}, "jump_Å": 2.28, "neighbours_left_behind": 4, "other_atoms_that_moved_over_1_Å": [], "band": [[0.0, 0.0], [0.2, 0.18], [0.3, 0.01], [0.1, -0.3], [0.2, -0.58], [1.1, -0.28], [1.7, -1.3], [2.2, -1.66], [2.3, -1.34]], "band's_warnings": ["neb_end_point"], "moved_with_spin": false, "rise_in_the_cell's_pressure_from_start_to_top_GPa": -0.73, "estimated_change_at_a_relaxed_volume_eV": {"barrier": -0.03}}, "notes_on_the_results": {"doubts": ["The motion across the top is chiefly that of other atoms, so the barrier of the hopping atom's own step may differ.", "Between its ends the band dips 0.3 eV below both, so the barrier isn't that of leaving the lowest state on the way."]}}, {"hop": 3, "cell": 2, "between_sites_of": "Ta", "no_binding": "The guest's places with and without the vacancy are 1.0 Å apart, so the difference between two sites might count as binding.", "doubts": ["Some of these results are doubtful; see the notes after them."], "substitution_energy_eV": {"r²SCAN": -0.26, "PBEsol": -0.14, "RPBE": -0.21}, "barrier_of_the_host's_own_atom_eV": {"r²SCAN": 0.72, "PBEsol": 0.58, "RPBE": 0.71}, "vacancy's_formation_energy_with_no_guest_eV": {"r²SCAN": 1.71, "PBEsol": 1.98, "RPBE": 1.4}, "in_r²SCAN": {"with_no_vacancy": {"distance_from_the_site_Å": 0.2, "neighbours": {"N": {"count": 1, "shortest_Å": 2.16, "mean_Å": 2.16}, "Ta": {"count": 9, "shortest_Å": 2.6, "mean_Å": 2.89}}, "charge_e": -1.45, "volume_Å³": 22.5, "moment_μB": 0.0}, "at_the_start": {"neighbours": {"N": {"count": 1, "shortest_Å": 2.19, "mean_Å": 2.19}, "Ta": {"count": 9, "shortest_Å": 2.56, "mean_Å": 2.99}}, "charge_e": -1.32, "volume_Å³": 24.0, "moment_μB": 0.0}, "at_the_top": {"neighbours": {"Ta": {"count": 8, "shortest_Å": 2.44, "mean_Å": 3.01}}, "charge_e": -1.2, "volume_Å³": 24.2, "moment_μB": 0.0, "atoms_near": "Ta 1.25 0.13 -2.09; Ta -1.26 -1.46 1.75; N -0.55 0.48 2.55; N -1.56 2.28 0.09; Ta 0.52 -2.70 -0.75; Ta 1.39 -0.41 2.55; Ta 0.28 2.95 0.73; N 0.43 -1.75 -2.55; Ta 2.95 -1.38 0.04; N 2.27 2.50 0.19; Ta -1.12 2.34 -2.20; Ta -2.98 -1.69 -0.70; N -0.44 -3.44 0.85"}, "moving_most_across_the_top": "the guest", "at_the_end": {"neighbours": {"N": {"count": 1, "shortest_Å": 2.52, "mean_Å": 2.52}, "Ta": {"count": 8, "shortest_Å": 2.62, "mean_Å": 2.95}}, "charge_e": -1.15, "volume_Å³": 23.6, "moment_μB": 0.0}, "jump_Å": 1.9, "neighbours_left_behind": 6, "other_atoms_that_moved_over_1_Å": [], "band": [[0.0, 0.0], [0.4, 0.31], [0.8, 0.68], [1.1, 1.01], [1.6, 0.73], [1.8, 0.58], [1.9, 0.66], [1.9, 0.62]], "band's_warnings": ["neb_end_point"], "moved_with_spin": false, "rise_in_the_cell's_pressure_from_start_to_top_GPa": -0.2, "estimated_change_at_a_relaxed_volume_eV": {"barrier": -0.01}}, "notes_on_the_results": {"doubts": ["At the start, a host atom lies over 1 Å from its place in the hop of the host's own atom."]}}, {"hop": 4, "cell": 3, "between_sites_of": "Ta", "no_barrier": "The guest hardly rests at its start, as its path rises by under 0.05 eV, on the band or in the single points.", "no_binding": "The pair falls from its start with hardly any barrier, so that is no resting place.", "doubts": ["Some of these results are doubtful; see the notes after them."], "substitution_energy_eV": {"r²SCAN": 3.1, "PBEsol": 3.15, "RPBE": 2.94}, "barrier_of_the_host's_own_atom_eV": {"r²SCAN": 0.5, "PBEsol": 0.61, "RPBE": 0.48}, "vacancy's_formation_energy_with_no_guest_eV": {"PBEsol": 2.78, "RPBE": 2.59}, "in_r²SCAN": {"with_no_vacancy": {"distance_from_the_site_Å": 0.1, "neighbours": {"N": {"count": 5, "shortest_Å": 2.13, "mean_Å": 2.24}, "Ta": {"count": 8, "shortest_Å": 2.65, "mean_Å": 3.0}}, "charge_e": 0.24, "volume_Å³": 16.3, "moment_μB": 0.0}, "at_the_start": {"neighbours": {"N": {"count": 3, "shortest_Å": 2.02, "mean_Å": 2.1}, "Ta": {"count": 6, "shortest_Å": 2.71, "mean_Å": 2.85}}, "charge_e": -0.09, "volume_Å³": 19.1, "moment_μB": 0.0, "atoms_near": "N -1.96 0.46 -0.13; N 1.26 1.66 -0.10; N -0.80 -2.03 -0.12; N 2.36 -0.85 -1.00; Ta -1.22 1.18 2.11; Ta 2.59 0.26 0.75; Ta 1.22 -2.40 0.35; Ta -1.70 0.68 -2.21; Ta -0.24 2.90 -0.75; Ta -2.78 -1.25 0.54; N -0.47 -1.13 -2.91; Ta 1.29 2.82 1.78"}}, "notes_on_the_results": {"doubts": ["At the start, a host atom lies over 1 Å from its place in the hop of the host's own atom."]}}], "run_times": ["r²SCAN relaxations and elastic bands in our DFT code, for a hop into a vacancy, 5 runs (107 atoms): 40 to 69 s each on one H200.", "searches for lower electronic states, and single points in r²SCAN, PBEsol and RPBE, in our DFT code, 11 runs (107 to 108 atoms): 50 to 183 s each on one H200.", "a search for paths on the learned potential PET-MAD-S 1.6, 4 runs (107 atoms): 395 to 969 s each on 4 vCPUs (AMD EPYC, Intel Xeon).", "r²SCAN relaxations in our DFT code, of a guest on the host's site, 4 runs (108 atoms): 394 to 673 s each on 8 vCPUs (AMD EPYC).", "searches for lower electronic states, and single points in r²SCAN, PBEsol and RPBE, in our DFT code, 4 runs (107 to 108 atoms): 62 to 159 s each on one H100.", "r²SCAN relaxations and elastic bands in our DFT code, for a hop into a vacancy, 3 runs (107 atoms): 64 to 83 s each on one H100.", "r²SCAN relaxation of an element's crystal in our DFT code, 2 runs (1 atoms): 9 to 21 s each on 8 vCPUs (AMD EPYC).", "PBEsol relaxation of an element's crystal in our DFT code, 2 runs (1 atoms): 7 to 16 s each on 8 vCPUs (AMD EPYC).", "RPBE relaxation of an element's crystal in our DFT code, 2 runs (1 atoms): 7 to 20 s each on 8 vCPUs (AMD EPYC)."]}